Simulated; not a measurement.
{"formula": "LaSe2F", "space_group": "C2/m", "property": "refractive index and optical absorption", "method": {"name": "r²SCAN by independent particles, moved to HSE06's gap, without excitons, local fields, phonons or spin–orbit coupling", "program": "dft", "known_error": "In our tests on 54 crystals with direct gaps over 1.2 eV, it missed the refractive index measured below the gap by 3% on average, while Abbe numbers were about a quarter too high, and absorption near the edge was often only half the measured."}, "notes": ["Local fields, which are strong in a molecule or a molecular ion, would lower the index most along its bonds, and can halve the birefringence. r²SCAN misplaces the f levels of La, so the transitions from or to them are unreliable.", "The onsets share the error of HSE06's gap. In our tests on 150 semiconductors to which it gave 1 to 4 eV, HSE06 missed the measured gap by 0.3 eV on average, and was up to about 1 eV too narrow in ionic ones.", "Coordinates of k are in the reciprocal axes of the conventional cell."], "caution": "Some of these results are doubtful; see the notes after them.", "structure": {"cell": {"a": 10.972, "b": 4.119, "c": 9.624, "beta": 122.45}, "sites": [["La", "4i", 0.1225, 0, 0.2827], ["Se", "4i", 0.3825, 0, 0.9796], ["Se", "4i", 0.4422, 0, 0.353], ["F", "4i", 0.2506, 0, 0.582]], "relaxed_in": "r²SCAN", "starting_structure": "a calculated one from the Alexandria database"}, "values": {"refractive_index_at_long_wavelengths": 2.57, "electronic_permittivity": 6.62, "refractive_index_at_589_nm": 2.89, "refractive_index_at_589_nm_by_polarisation": {"along b": 2.55, "perpendicular to the bc plane": 2.76, "along c": 3.3}, "birefringence_at_long_wavelengths": 0.444, "birefringence_at_589_nm": 0.747, "abbe_number": null, "onset_of_direct_absorption_at_1_per_μm_eV": 1.99, "onset_above_band_gap_eV": 0.87, "onset_of_direct_absorption_at_10_per_μm_eV": 2.91, "direct_absorption_at_589_nm_per_μm": 1.5, "efficiency_of_an_ideal_solar_cell_0.5_μm_thick_by_direct_absorption_percent": 12.1}, "ground_state": {"method": "r²SCAN", "program": "dft", "energy_above_hull_meV_per_atom": 74, "magnetic_order": "none"}, "notes_on_the_results": {"notes": ["Every transition is moved up by 0.56 eV, which makes the least direct gap 1.32 eV, as in HSE06. The band gap in HSE06 is 1.11 eV, and without phonons nothing is absorbed between the two.", "The transition across r²SCAN's least direct gap, at the zone-boundary point k = (1, 0, 0), is weak: its Kane energy 2|p|²/m is 0.01 eV, as a mean over polarisations. The first transition at that point whose mean Kane energy is 1 eV or more lies 0.78 eV higher.", "Direct absorption that is under 1 per μm, but can still matter in a thick piece, begins at the least direct gap of 1.32 eV.", "Some polarisation reaches 1 per μm at 1.86 eV, and at 2.40 eV all of them do, a spread of 0.54 eV. The first polarisation lies along b and the last nearly perpendicular to the bc plane, 90° apart.", "Up to 8 eV, the mean ε₂, smoothed by 0.1 eV, has peaks of 7.6 at 3.8 eV and 7.7 at 6.1 eV.", "Light of 589 nm lies above the direct gap, so the index there is the real part of a complex one, which we haven't tested and which can change fast with the wavelength. The mean index rises by 0.1953 from 656 to 486 nm, for an Abbe number of 9.7, which doesn't count, since the crystal absorbs at or near those wavelengths.", "Sunlight (AM1.5G) offers 43.9 mA/cm² above the band gap of 1.11 eV, of which a film 500 nm thick on a mirror, with no reflection at its front, absorbs 16.5 by direct transitions. With only the radiative loss of a perfect absorber with that gap, a film's efficiency would be 12.1%.", "The remaining notes are on the crystal's structure and ground state.", "At its size, the gap in r²SCAN is typically 20 to 40% too narrow, by our tests, and can be under half the real one."]}, "run_times": {"this_property": ["HSE06 single point with band energies (8 atoms, 100 k-points, bands at 2 k-points): 37 s on 16 vCPUs (Intel Xeon).", "r²SCAN single point with independent-particle optics (8 atoms, 200 k-points, 100-point k-mesh for the optics, 109 bands, k·p interpolation between the k-points): 1.7 min on 4 vCPUs (Intel Xeon).", "r²SCAN single point with independent-particle optics (8 atoms, 200 k-points, 1 k-point for the optics, 37 empty bands): 21 s on 4 vCPUs (Intel Xeon).", "Together these used 18 vCPU-minutes."]}}